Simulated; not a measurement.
{"formula": "RhPt4In", "space_group": "C2/m", "property": "electric field gradients and quadrupole couplings", "method": {"name": "r²SCAN", "program": "dft", "known_error": "These runs use's own PAW data, which differ from the ground state's."}, "notes": ["The gradients are for atoms at rest. Vzz is the tensor's principal value of largest size. A coupling is the size of eQVzz/h, for the isotope's tabulated quadrupole moment Q (Stone, IAEA, INDC(NDS)-0833, 2021). A site's number counts its element's sites in the structure's order.", "Spin–orbit coupling is left out, which can move the gradients at and beside Pt and In. In our tests it moved some heavy elements' by next to nothing, and Bi's in Bi₂Se₃ by over half."], "caution": "Some of these results are doubtful; see the notes after them.", "structure": {"cell": {"a": 8.814, "b": 3.996, "c": 5.585, "beta": 107.23}, "sites": [["Rh", "2a", 0, 0, 0], ["Pt", "4i", 0.3328, 0, 0.1605], ["Pt", "4i", 0.3336, 0, 0.6723], ["In", "2c", 0, 0, 0.5]], "relaxed_in": "r²SCAN", "starting_structure": "a calculated one from the Alexandria database"}, "values": {"sites": {"Rh": {"Vzz_1e21_V_per_m2": -3.92, "asymmetry": 0.73}, "Pt1": {"Vzz_1e21_V_per_m2": -3.13, "asymmetry": 0.42, "Vzz_axis": "at 31° to its shortest bond (to Pt)"}, "Pt2": {"Vzz_1e21_V_per_m2": -2.47, "asymmetry": 0.99}, "In": {"Vzz_1e21_V_per_m2": -0.8, "asymmetry": 0.4, "isotope": "115In", "quadrupole_coupling_size_MHz": 14.9, "highest_NQR_line_MHz": 2.46}}}, "ground_state": {"method": "r²SCAN", "program": "dft", "energy_above_hull_meV_per_atom": 54, "magnetic_order": "none"}, "notes_on_the_results": {"notes": ["By Löwdin's projections in the DFT code, Pt1's d orbitals hold 8.97 electrons, and dxy + dx²−y² − (dxz + dyz)/2 − dz² is +0.03, with z along the axis of Vzz; Pt2's d orbitals hold 9.02 electrons, and dxy + dx²−y² − (dxz + dyz)/2 − dz² is +0.03, with z along the axis of Vzz. These counts move charge from anions to cations, so they compare only between sites with like neighbours, and to about 0.03 electron. A positive imbalance makes Vzz more positive, but uneven p orbitals, which aren't counted, often outweigh it.", "The gradient at Pt1 and Pt2 is what is left of large parts that cancel.", "At Rh and In, a coarser mesh of k-points may change the gradient by up to a quarter, or by 0.04 × 10²¹ V/m² where it is small.", "We haven't compared a gradient at Pt1 and Pt2 with measurement, so the known error doesn't cover it.", "Where the asymmetry is near 1, Vzz's sign and axis say little."]}, "run_times": {"this_property": ["r²SCAN single point with electric field gradients (6 atoms, 4,500 k-points): 70 s on 16 vCPUs (Intel Xeon).", "r²SCAN single point with electric field gradients on a coarser k-mesh as a check (6 atoms, 2,160 k-points): 1.9 min on 4 vCPUs (Intel Xeon).", "r²SCAN single point (6 atoms, 972 k-points): 43 s on 4 vCPUs (Intel Xeon).", "Together these used 29 vCPU-minutes."]}}